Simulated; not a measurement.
{"formula": "SrInPaO5", "space_group": "C2/c", "property": "effective masses", "method": {"name": "r²SCAN without spin–orbit coupling or phonons, as the bare bands' conductivity masses, averaged over each edge's carriers at 300 K", "program": "The DFT code and BoltzTraP2 26.3.1", "known_error": "We have no test on f bands, whose masses depend strongly on the functional."}, "notes": ["A carrier's mass is the harmonic mean over directions.", "The distance to the next band is the least at one k-point, among the states within 0.1 eV of the edge.", "In reality an actinide's 5f bands are much changed by spin–orbit coupling and by correlation, which are left out, so the figures for any edge that is made of them are only a rough guide.", "Coordinates of k are in the reciprocal axes of the conventional cell.", "The remaining notes are on the crystal's structure and ground state.", "Few compounds of Pa have been made, so a missing competing phase is likelier than usual.", "Where empty 5f levels set the gap, that in r²SCAN can be far narrower than a hybrid functional's, and we haven't tested it against measurement.", "With spin–orbit coupling a gap in r²SCAN is usually too narrow, so it needn't be nearer the real one than the gap without."], "values": {"electron_mass_mₑ": 0.68, "electron_masses_by_direction_mₑ": {"at 15° from the normal to the bc plane": 0.63, "at 15° from c": 0.7, "along b": 0.71}, "electron_density_of_states_mass_mₑ": 0.66, "effective_density_of_conduction_states_at_300_K_per_cm3": 1.4e+19, "conduction_bottom_at": "Γ", "distance_to_the_next_conduction_band_eV": 0.32, "hole_mass_mₑ": 1.5, "hole_masses_by_direction_mₑ": {"at 7° from the normal to the bc plane": 0.74, "along b": 1.8, "at 7° from c": 8.6}, "hole_density_of_states_mass_mₑ": 2.2, "effective_density_of_valence_states_at_300_K_per_cm3": 8.4e+19, "valence_top_at": "zone-boundary point k = (0, 1, 0)", "distance_to_the_next_valence_band_eV": 0.16}, "structure": {"cell": {"a": 7.31, "b": 10.062, "c": 8.061, "beta": 113.85}, "sites": [["Sr", "4e", 0, 0.3283, 0.25], ["In", "4e", 0, 0.681, 0.25], ["Pa", "4a", 0, 0, 0], ["O", "4e", 0, 0.0799, 0.25], ["O", "8f", 0.1091, 0.2017, 0.6042], ["O", "8f", 0.1896, 0.4556, 0.9214]], "relaxed_in": "r²SCAN", "starting_structure": "a calculated one from the Alexandria database"}, "ground_state": {"method": "r²SCAN", "program": "dft", "energy_above_hull_meV_per_atom": 138, "magnetic_order": "none"}, "run_times": {"this_property": ["r²SCAN single point with band energies, 5 runs (16 atoms, 45 k-points): from 6 s (bands at 63 k-points) to 42 s (bands at 320 k-points) on 16 vCPUs, summing to 2.0 min.", "r²SCAN single point with band energies (16 atoms, 45 k-points, bands at 32 k-points): 21 s on 4 vCPUs (Intel Xeon).", "BoltzTraP2, band interpolation and Boltzmann transport (16 atoms, 6 bands, 607 irreducible k-points): 28 s on 4 vCPUs (AMD EPYC).", "Together these used 36 vCPU-minutes."]}}